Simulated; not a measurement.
{"formula": "Ti2NbAl", "space_group": "Cmcm", "property": "relaxed structure and formation energy", "method": {"name": "r²SCAN", "program": "dft", "known_error": "On alloys and other crystals with few anions or none in our tests, it missed measured formation enthalpies by 0.05 eV per atom and volumes by 1.5% on average. Its competing phases and elements may have used any of our builds. Put on one zero, their energies agreed within 0.13 meV per atom in nine of ten, but about one magnetic run in fifty ended in another state."}, "notes": ["A learned potential took the relaxation's first steps, and DFT finished it. No distortion of lower symmetry was looked for, except any that an order of spins or orbitals brings, so the crystal may be unstable against one.", "The hull is built from a list of measured and predicted phases of these elements, in the same method. Most of those were relaxed by a learned potential and then loosely by DFT, which in a few left the potential's cell as it was.", "In our tests the cohesive energies of 22 transition metals missed by 0.4 eV per atom on average, and a compound carries its elements' errors in proportion.", "The states at the Fermi level are averaged over about 0.1 eV.", "The formation energy is relative to ω-Ti (lower in r²SCAN than its usual form), bcc Nb and fcc Al.", "Our list of phases has no other structure of this formula, so none was compared.", "The relaxed crystal is itself among the listed phases, one from the Materials Project."], "values": {"formation_energy_eV_per_atom": -0.3, "energy_above_hull_meV_per_atom": 0, "cohesive_energy_eV_per_atom": 5.15, "band_gap_eV": 0.0, "states_at_fermi_level_per_eV_per_atom": 0.7, "unenhanced_sommerfeld_coefficient_mJ_per_K2_per_mol_of_atoms": 1.66, "density_g_per_cm3": 5.34, "volume_Å3_per_atom": 16.75, "magnetic_order": "none", "dimensions_of_bonding": 3, "is_polar": false, "nearest_neighbours_Å": {"Ti–Nb": 2.75, "Ti–Al": 2.78}, "neighbours": {"Ti": "4 Nb (1 at 2.75, 2 at 2.85 and 1 at 2.89 Å), 4 Al (1 at 2.78, 2 at 2.81 and 1 at 2.86 Å) and 4 Ti (1 at 2.85, 2 at 2.97 and 1 at 3.20 Å) [anticuboctahedron]", "Nb": "8 Ti (2 at 2.75, 4 at 2.85 and 2 at 2.89 Å), 4 Al (2 at 2.99 and 2 at 3.04 Å) and 2 Nb at 3.52 Å", "Al": "8 Ti (2 at 2.78, 4 at 2.81 and 2 at 2.86 Å) and 4 Nb (2 at 2.99 and 2 at 3.04 Å) [anticuboctahedron]"}, "shortest_distances_of_other_pairs_Å": {"Al–Al": 3.89}, "lowest_mixture_of_other_formulas": [{"formula": "Ti3Al", "space_group": "P6_3/mmc", "share_of_atoms": 0.5, "formation_energy_eV_per_atom": -0.296, "structure_is_from": "the Materials Project"}, {"formula": "TiNbAl", "space_group": "P6_3/mmc", "share_of_atoms": 0.375, "formation_energy_eV_per_atom": -0.377, "structure_is_by_analogy": true}, {"formula": "Nb", "share_of_atoms": 0.125}], "energy_above_that_mixture_meV_per_atom": -11}, "structure": {"cell": {"a": 6.051, "b": 9.497, "c": 4.663}, "sites": [["Ti", "8g", 0.2356, 0.0971, 0.25], ["Nb", "4c", 0, 0.3614, 0.25], ["Al", "4c", 0, 0.8361, 0.25]], "relaxed_in": "r²SCAN", "before_relaxation": {"source": "a calculated one from the Materials Project", "space_group": "Cmcm", "cell": {"a": 6.061, "b": 9.502, "c": 4.671}, "sites": [["Ti", "8g", 0.2357, 0.0975, 0.25], ["Nb", "4c", 0, 0.3614, 0.25], ["Al", "4c", 0, 0.8368, 0.25]]}}, "notes_on_the_results": {"notes": ["No lower state came from starting with parallel or opposed spins."]}, "run_times": {"relaxation_and_ground_state": ["The learned potential PET-MAD, first guess at the structure, which DFT may not use (8 atoms): 10 s on 4 vCPUs (AMD EPYC).", "r²SCAN single point, 8 runs: from 7 s (8 atoms, 72 k-points, spin-polarised) to 65 s (8 atoms, 240 k-points, spin-polarised, light settings) on 4 vCPUs, summing to 3.2 min.", "r²SCAN single point, 3 runs: from 6 s (8 atoms, 672 k-points) to 10 s (16 atoms, 120 k-points, spin-polarised, light settings) on 16 vCPUs, summing to 24 s.", "r²SCAN relaxation (8 atoms, 256 k-points, 6 steps): 27 s on 4 vCPUs (AMD EPYC).", "r²SCAN single point with band energies (8 atoms, 360 k-points, bands at 266 k-points): 30 s on 4 vCPUs (Intel Xeon Platinum 8488C).", "Together these used 24 vCPU-minutes."]}}